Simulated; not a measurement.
{"material": "amorphous P₁₁Se₈₉", "nominal_atomic_percent": {"P": 11.0, "Se": 89.0}, "how_its_cells_were_made": "A learned potential (a NEP) cooled 6 melts of about 100 atoms (starting temperature 1200 K) at 0.7 K/ps, under 0.3 GPa, and another, PET-MAD, annealed them. VASP, in r²SCAN+rVV10 without spin, then relaxed each glass's atoms and volume at 0 K. The melts were cooled under a load, which was chosen to bring six trial glasses near their measured densities. So fast a quench leaves more disorder than a real glass has, and the composition may really crystallise or unmix.", "cell": "Number 5 of 6. One cell's values scatter about the glass's.", "atoms_in_the_cell": {"P": 12, "Se": 91}, "structure": {"method": "A learned potential's quench, last relaxed in r²SCAN+rVV10 by our DFT code.", "cubic_cell_side_angstrom": 14.527, "positions_angstrom": {"P": [[0.15, 1.53, 10.72], [11.12, 1.14, 0.55], [9.57, 10.92, 4.97], [10.34, 12.41, 7.57], [10.01, 12.56, 14.25], [5.96, 3.6, 14.32], [0.1, 12.53, 13.67], [4.43, 14.46, 2.31], [4.32, 11.12, 3.24], [13.42, 10.99, 0.35], [2.01, 4.54, 10.54], [2.38, 5.66, 5.66]], "Se": [[12.37, 4.85, 5.63], [4.83, 4.64, 1.25], [9.01, 2.78, 7.57], [12.48, 8.95, 5.9], [8.96, 4.91, 5.03], [0.78, 7.16, 6.15], [12.87, 9.41, 13.53], [3.89, 7.2, 13.41], [6.92, 7.66, 3.36], [7.86, 4.81, 14.23], [4.45, 2.41, 4.83], [8.23, 12.66, 1.14], [8.21, 9.32, 2.27], [1.24, 3.95, 4.79], [9.14, 10.47, 7.17], [10.63, 6.39, 1.71], [3.9, 0.92, 7.62], [0.3, 13.72, 7.4], [7.58, 7.67, 5.61], [0.39, 0.9, 5.84], [5.16, 12.05, 13.04], [3.03, 12.65, 2.09], [9.39, 8.04, 0.63], [9.22, 13.95, 2.85], [9.75, 8.82, 10.26], [14.09, 6.61, 0.32], [1.65, 11.08, 12.86], [1.07, 6.49, 11.33], [6.11, 2.49, 10.9], [9.18, 6.93, 11.49], [10.04, 0.12, 13.33], [2.18, 8.15, 7.86], [0.8, 10.14, 7.67], [4.93, 11.29, 10.87], [10.72, 9.0, 4.36], [9.4, 3.63, 12.88], [9.67, 11.17, 12.75], [2.27, 8.1, 3.07], [6.01, 8.3, 8.86], [8.1, 5.48, 9.96], [9.94, 2.06, 9.66], [12.14, 11.74, 8.84], [11.74, 12.25, 1.27], [11.99, 8.46, 9.64], [11.21, 12.45, 5.42], [5.16, 0.33, 11.07], [1.1, 4.09, 8.43], [6.1, 10.22, 14.33], [7.77, 14.02, 6.33], [13.32, 2.03, 2.88], [0.79, 14.18, 0.25], [1.01, 4.98, 1.24], [6.65, 2.26, 4.14], [11.59, 3.65, 10.06], [13.51, 2.69, 9.0], [13.36, 13.04, 11.81], [6.55, 1.41, 0.04], [0.05, 10.28, 11.33], [11.31, 3.24, 14.22], [3.8, 6.49, 4.13], [10.89, 3.61, 4.3], [3.22, 13.64, 6.32], [7.12, 10.96, 10.0], [2.95, 7.87, 11.28], [14.25, 0.06, 3.66], [3.14, 10.58, 5.19], [12.7, 14.01, 8.51], [12.73, 7.43, 2.08], [5.4, 8.13, 6.64], [3.16, 0.55, 9.85], [4.51, 11.62, 6.72], [14.0, 5.41, 3.99], [8.27, 12.99, 10.08], [0.06, 2.82, 0.97], [4.41, 0.44, 0.06], [3.45, 5.05, 7.47], [5.87, 6.21, 9.99], [3.11, 1.63, 3.0], [14.5, 10.62, 2.16], [0.69, 3.34, 11.98], [7.36, 4.43, 3.41], [9.41, 1.62, 2.01], [1.51, 11.25, 9.53], [5.95, 8.24, 13.11], [9.62, 1.05, 6.17], [6.32, 11.61, 3.64], [7.0, 14.26, 8.5], [13.04, 0.85, 12.12], [4.83, 3.8, 12.35], [11.93, 7.36, 7.57], [3.86, 9.29, 1.84]]}}, "density": {"method": "The volume that VASP's r²SCAN+rVV10 gave after the learned potential's quench.", "known_error": "It was about 4% under the measured density in 32 chalcogenide glasses and films.", "g_per_cm3": 4.09}, "thermal_conductivity": {"method": "Calculated by the harmonic theory of Allen and Feldman, in r²SCAN+rVV10 without spin, by our plane-wave PAW DFT code. That relaxed the cell's atoms again at its volume, to 0.003 eV/Å, and found its force constants by perturbation theory, at 300 eV and Γ. They were interpolated to 4×4×4 wavevectors, with the long-ranged forces of the Born charges. A mode's diffusivity sums its couplings to the others by the heat flux, and we gave that sum's delta function a Gaussian's standard deviation of 0.36 meV, which is four spacings of the lower half of the modes. The modes have Bose–Einstein statistics, and the structure is frozen at every temperature. Anharmonicity, the long free paths of sound waves, any electrons' heat and a film's interfaces are left out.", "known_error": "It usually reads low, and it failed its check on changes. For about 35 chalcogenide glasses and films at room temperature, it gave a median of about 0.75 of the measured value, and 0.6 to 1.15 for eight in ten. Most bulk selenides read about 0.7, as did Ge₂Sb₂Te₅, the best-measured film, while one laboratory's films and two Te-rich glasses mostly read high. It followed the changes among bulk Ge–Ga–Se glasses, but among like tellurides it did worse than assuming none. Other temperatures are unchecked, and many such glasses soften or crystallise below 600 K.", "at_300_k_w_per_m_k": 0.131, "along_x_y_and_z_at_300_k_w_per_m_k": [0.125, 0.146, 0.122], "by_temperature_w_per_m_k": {"100 K": 0.122, "150 K": 0.127, "200 K": 0.129, "250 K": 0.131, "300 K": 0.131, "400 K": 0.132, "500 K": 0.132, "600 K": 0.132}}, "dielectric_response": {"method": "Perturbation theory in r²SCAN+rVV10 by our DFT code, on one shifted k-point, with the ions' part from the harmonic modes at Γ. One soft mode can dominate that part in a cell.", "known_error": "These weren't checked against measurements, and defect levels in a quenched cell's gap can inflate them. In 99 chalcogenide cells the electronic constant was a median 6% above that of a method in VASP, and the static one 9%.", "electronic_dielectric_constant": 7.89, "static_dielectric_constant": 12.0, "mean_born_charges_e": {"P": 1.8, "Se": -0.24}}, "run_times": ["r²SCAN+rVV10 relaxation, perturbation theory with a field and Allen–Feldman sums in our DFT code (103 atoms): 1,189 s on 16 vCPUs (AMD EPYC)."]}